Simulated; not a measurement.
{"formula": "Cd2Ru(CN)6", "space_group": "P-31m", "property": "Seebeck coefficient against doping and temperature", "of": {"carriers": "electrons"}, "method": {"name": "Boltzmann equation at a constant relaxation time, on r²SCAN's bands with spin–orbit coupling", "program": "The DFT code and BoltzTraP2 26.3.1", "known_error": "In our only tests with gaps over 1 eV in r²SCAN, on three oxides and TiCoSb, whose gaps reach 2.2 eV, it fell short of all 14 measured coefficients, typically by a third."}, "notes": ["BoltzTraP2 interpolated the bands from 80 k-points that symmetry leaves distinct, and misses further points near the edges by about 1 meV.", "Each mass is that of one parabolic band with as many electrons and the same conductivity or Seebeck coefficient.", "The values without an axis are for grains of all orientations side by side.", "While one sign of carrier conducts, the coefficient depends on how the relaxation time changes with energy, and not on its length. The second set of values has scattering in proportion to the density of states, which in doped crystals missed measurements by more, nearly always falling short, and sometimes had the wrong sign.", "Doping only moves the Fermi level in the static crystal's bands, which is crude at 10²¹ per cm³. Phonon drag and polarons are left out, and whether the crystal can be so doped or so heated isn't calculated.", "The remaining notes are on the crystal's structure and ground state.", "The gap in r²SCAN is typically 20 to 30% too narrow, by our tests."], "structure": {"cell": {"a": 6.355, "c": 6.623}, "sites": [["Cd", "2c", "1/3", "2/3", 0], ["Ru", "1b", 0, 0, 0.5], ["C", "6k", 0.2494, 0, 0.3155], ["N", "6k", 0.3846, 0, 0.1949]], "relaxed_in": "r²SCAN", "starting_structure": "a calculated one from the Open Quantum Materials Database"}, "values": {"net_doping_per_cm3": [1e+18, 1e+19, 1e+20, 1e+21], "seebeck_coefficient_microvolt_per_K": {"300 K": [-465, -271, -106, -67], "600 K": [-572, -376, -197, -106], "900 K": [-658, -461, -274, -138]}, "seebeck_coefficient_with_scattering_by_density_of_states_microvolt_per_K": {"300 K": [-410, -219, -65, 44], "600 K": [-500, -304, -121, 9], "900 K": [-563, -365, -175, -36]}, "seebeck_coefficient_by_axis_microvolt_per_K": {"a": {"300 K": [-466, -272, -107, -57], "600 K": [-571, -374, -194, -95], "900 K": [-652, -455, -267, -129]}, "c": {"300 K": [-463, -269, -104, -85], "600 K": [-576, -379, -203, -124], "900 K": [-670, -473, -288, -152]}}, "conductivity_over_relaxation_time_1e18_per_ohm_m_s": {"300 K": [0.033, 0.33, 3.1, 21], "600 K": [0.029, 0.29, 2.7, 19], "900 K": [0.024, 0.24, 2.3, 17]}, "conductivity_over_relaxation_time_by_axis_1e18_per_ohm_m_s": {"a": {"300 K": [0.033, 0.33, 3.1, 20], "600 K": [0.029, 0.29, 2.7, 18], "900 K": [0.023, 0.23, 2.2, 16]}, "c": {"300 K": [0.034, 0.33, 3.1, 22], "600 K": [0.029, 0.29, 2.7, 21], "900 K": [0.025, 0.25, 2.4, 19]}}, "fermi_level_above_the_conduction_band_bottom_eV": {"300 K": [-0.08, -0.01, 0.09, 0.29], "600 K": [-0.21, -0.09, 0.05, 0.26], "900 K": [-0.38, -0.2, -0.01, 0.22]}, "conductivity_mass_in_electron_masses": {"300 K": [0.85, 0.85, 0.91, 1.4], "600 K": [0.96, 0.97, 1.0, 1.5], "900 K": [1.2, 1.2, 1.2, 1.7]}, "seebeck_mass_in_electron_masses": {"300 K": [0.8, 0.8, 0.83, 2.3], "600 K": [0.92, 0.93, 1.0, 1.9], "900 K": [1.2, 1.2, 1.3, 1.8]}, "highest_power_factor_over_relaxation_time_1e10_W_per_m_K2_s": {"300 K": 9.3, "600 K": 21, "900 K": 32}, "doping_at_that_power_factor_per_cm3": {"300 K": 1e+21, "600 K": 1e+21, "900 K": 1e+21}, "seebeck_coefficient_at_that_power_factor_microvolt_per_K": {"300 K": -67, "600 K": -106, "900 K": -138}, "with_a_coefficient_of_at_least_100_microvolt_per_K": {"highest_power_factor_over_relaxation_time_1e10_W_per_m_K2_s": {"300 K": 3.5}, "doping_at_that_power_factor_per_cm3": {"300 K": 6e+19}, "seebeck_coefficient_at_that_power_factor_microvolt_per_K": {"300 K": -136}}, "gap_of_these_bands_eV": 3.11}, "ground_state": {"method": "r²SCAN", "program": "dft", "energy_above_hull_meV_per_atom": 133, "magnetic_order": "none"}, "notes_on_the_results": {"notes": ["The bands have a gap of 3.11 eV, against a gap of 3.17 eV without spin–orbit coupling.", "Within 0.3 eV of their bottom, the conduction bands have minima at Γ (one valley) and at L (3 valleys, 0.27 eV higher). Valleys with a barrier of under 15 meV between them count as one.", "The highest power factor is sought among the dopings of 10¹⁷ to 10²¹ per cm³ that give the coefficient the carriers' own sign, and leave the Fermi level within 0.5 eV of the gap. At 300, 600 and 900 K it is still rising at one of those limits. At 300 K its coefficient is under 100 μV/K in size, so the carriers' own conduction of heat would leave a poor thermoelectric."]}, "run_times": {"this_property": ["r²SCAN+SOC single point with band energies, 2 runs (15 atoms, 4×4×4 k-mesh): 10 s (bands at 33 k-points) and 14 s (bands at 75 k-points) on 16 vCPUs (AMD EPYC).", "BoltzTraP2, band interpolation and Boltzmann transport (15 atoms, 5 bands, 80 irreducible k-points): 4 s on 4 vCPUs (Intel Xeon).", "BoltzTraP2, band interpolation and search for valleys (15 atoms, 5 bands, 80 irreducible k-points): 2 s on 4 vCPUs (Intel Xeon).", "Together these used 6.8 vCPU-minutes."]}}